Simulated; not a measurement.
{"formula": "MgIn2Ga6", "space_group": "P6/mmm", "property": "orbital make-up of the electronic states", "method": {"name": "r²SCAN, with Löwdin's projections of the states", "program": "our DFT code", "known_error": "In our tests on 61 crystals, our DFT code and VASP agreed within 0.05 eV on a centre and 1 point on a share nine times in ten, but another choice of orbitals often changes a share by 10 to 60% of itself, and typically moves a centre by 0.1 eV, or by 0.3 for an early metal's d and 0.7 for a metal's p."}, "notes": ["Our DFT code projects the states on free atoms' orbitals, made orthogonal by Löwdin's method, and our own script averages over energy, so counts and shares are approximate.", "A shell's centre is the mean energy of the middle 80% of its filled states, over all its element's atoms, and its marks are the means around their 10% and 90% points. Its count includes its share of the bonds, so a formally empty shell has one too.", "Energies are from the Fermi level, and states are counted down to −17 eV. A shell may have gaps between its marks, so its centre is a mean and needn't be a level. Weight in a distant band can pull a mark far out, and the centre too.", "Densities of states are of both spins, and are converged to about 5%, except beside narrow peaks and in dips. Those at the Fermi level are averaged over about 0.1 eV, so beside a steep edge they take in its tail.", "The rest of the states lies in shells that aren't named, such as most elements' outer s, or in no orbital, as between the atoms. Most metals' empty p shells aren't projected on, so their neighbours' counts and shares take in part of that weight.", "These states are calculated without spin–orbit coupling, which would split In 5p."], "values": {"filled_shells": {"In 5s": {"electrons_per_atom": 1.3, "centre_eV": -4.01, "lower_mark_eV": -8.2, "upper_mark_eV": -0.7}, "In 5p": {"electrons_per_atom": 1.4, "centre_eV": -4.1, "lower_mark_eV": -9.3, "upper_mark_eV": -0.7}, "Ga 4s": {"electrons_per_atom": 1.1, "centre_eV": -6.55, "lower_mark_eV": -9.9, "upper_mark_eV": -2.0}, "Ga 4p": {"electrons_per_atom": 2.2, "centre_eV": -3.63, "lower_mark_eV": -8.2, "upper_mark_eV": -0.7}}, "states_at_the_fermi_level_per_eV_per_atom": 0.33, "mean_states_per_eV_per_atom_in_ranges_from_the_fermi_level": {"−1.5 to 0 eV": 0.37, "−0.3 to 0 eV": 0.35, "0 to 0.3 eV": 0.32, "0 to 1.5 eV": 0.37}, "shares_at_the_fermi_level_percent": {"Ga 4p": 56, "In 5p": 14, "In 5s": 13, "Ga 4s": 10, "the rest": 7}, "states_at_the_fermi_level_per_eV_per_atom_of_its_element": {"In 5s": 0.19, "In 5p": 0.21, "Ga 4s": 0.05, "Ga 4p": 0.28}}, "structure": {"cell": {"a": 7.4, "c": 4.068}, "sites": [["Mg", "1a", 0, 0, 0], ["In", "2c", "1/3", "2/3", 0], ["Ga", "6k", 0.3327, 0, 0.5]], "relaxed_in": "r²SCAN", "starting_structure": "a calculated one from the Alexandria database"}, "ground_state": {"method": "r²SCAN", "program": "our DFT code", "energy_above_hull_meV_per_atom": 107, "magnetic_order": "none"}, "notes_on_the_results": {"notes": ["Within 1.5 eV of the Fermi level the density of states, per eV and atom and averaged over about 0.1 eV, is highest (0.44) at +1.10 eV. Within 1.5 eV of the Fermi level it is lowest (0.31) at −0.75 eV."]}, "run_times": {"this_property": ["Our DFT code, r²SCAN single point with density of states (9 atoms, 324 k-points, 1,600-point k-mesh for the density of states): 11 s on 16 vCPUs (AMD EPYC)."]}}